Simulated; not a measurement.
{"formula": "Sc5Co2Ga", "space_group": "I4/mcm", "property": "magnetic ground state among collinear orders", "method": {"name": "r²SCAN", "program": "dft", "known_error": "On metals of V to Ni other than oxides and halides in our tests, it told rightly whether a magnet has a net moment or is an antiferromagnet in 82 of 96, made strong magnets' net moments 14% too large on average, and gave moments to 13 of 22 that have no magnetic order. Its competing phases and elements may have used any of our builds. Put on one zero, their energies agreed within 0.13 meV per atom in nine of ten, but about one magnetic run in fifty ended in another state."}, "notes": ["The moments are spins alone, and a site's is that within a sphere whose radius is about 0.4 of its atom's shortest bond.", "A label such as Sc2 counts that element's sites, in the structure's order.", "r²SCAN puts the magnetic metals Cr, Fe and Co too low in energy beside many of their compounds, so one that has been made can seem unstable, most of all where that element is among its competing phases.", "Plain r²SCAN's moments in the antiferromagnetic metals that we tested were about right where the measured ones are large, but 1 to 2 μB too high where those are about 2 μB or less. Plain r²SCAN also gives moments, small or large, to many metals that have no magnetic order."], "caution": "Some of these results are doubtful; see the notes after them.", "values": {"magnetic_order": "antiferromagnetic", "kind_of_order_is_decided_in_this_method": true, "net_moment_μB_per_formula_unit": 0.0, "site_moments_μB": {"Sc2": [0.21, -0.21, 0.07, -0.07], "Co": [0.9, -0.9, 0.77, -0.77]}, "list_of_orders": [{"order": "the ground state's order (spins opposed in none of the Co–Co pairs at 2.62 Å, half at 3.89 Å and none at 6.36 Å)", "energy_meV_per_magnetic_atom": -2.6}, {"order": "parallel spins", "energy_meV_per_magnetic_atom": 0}, {"order": "spins opposed in half of the Co–Co pairs at 2.62 Å, half at 3.89 Å and half at 6.36 Å", "energy_meV_per_magnetic_atom": 2.3}, {"order": "spins opposed in all of the Co–Co pairs at 2.62 Å, half at 3.89 Å and half at 6.36 Å", "energy_meV_per_magnetic_atom": 2.4}]}, "structure": {"cell": {"a": 7.033, "c": 12.201}, "sites": [["Sc", "4c", 0, 0, 0], ["Sc", "16l", 0.161, 0.661, 0.139], ["Co", "8h", 0.3673, 0.8673, 0], ["Ga", "4a", 0, 0, 0.25]], "relaxed_in": "r²SCAN", "starting_structure": "a calculated one from the Alexandria database"}, "ground_state": {"method": "r²SCAN", "program": "dft", "energy_above_hull_meV_per_atom": 89}, "notes_on_the_results": {"notes": ["By their coarse meshes of k-points, the list's energies can be several meV off.", "Started from a learned potential's guess instead, DFT relaxes the crystal into another form, with space group I4/mcm and 19.38 Å³ per atom, which is 9 meV per atom lower. That form is antiferromagnetic, with moments of up to 1.03 μB within atomic spheres.", "Another structure of this formula, one from Alexandria in space group I4/mcm too, with much the same sites but 2% larger in volume, lies 8 meV per atom below the crystal.", "Spins are parallel out to 2.64 Å, and opposed in half of the Co–Co pairs at 3.88 Å and in all at 5.49 Å. The spins form (110) layers 1.3 to 2.3 Å apart, three up and three down.", "This is the lowest state found from 11 collinear starts. The list's distances and energies, per Co, are from rougher runs with fewer k-points, on the structure relaxed from parallel spins. With the two compared states relaxed and with the full k-points, this state lies 6.6 meV per Co below parallel spins. The list leaves out further states, from +3.8 up.", "In its magnetic order, a distortion strains the crystal by up to 0.5% and shifts atoms by up to 0.04 Å, which is averaged out in the structure that is given."]}}